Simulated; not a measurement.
{"subject": "Segregation of W to the coincidence interface of Mo(110) with Si-terminated 3C-SiC(111)", "series": ["Guests at the coincidence interface of Mo(110) with Si-terminated 3C-SiC(111), in which the guest changes", "W at the interfaces of Mo (bcc), in which the other material or the faces that meet changes"], "method": "Plane-wave PAW r²SCAN, at a cutoff of 450 eV, with no spin–orbit coupling, zero-point energy or entropy. The periodic cell has 150 sites and one guest for every 0.84 nm² of the interface, 8.2 Å from its images. Its size is fixed, and its second interface, whose atoms are held, is 13.0 Å away across the Mo. The learned potential PET-MAD proposed forms at the interface from 26 starts. r²SCAN relaxed 7 of those forms, mostly the likeliest to be lowest. The perfect crystal, in a cell of 128 sites, was searched likewise. The starts had the guest both on sites and in holes, and an atom that it replaces goes to the perfect crystal. A guest beside a vacancy wasn't tried, and a large one may lie lower there. Nor was it tried on the sites of the SiC or inside that, where it may lie lower. Relaxations ran to 0.015 eV/Å, looser than the program's default, on 5 k-points with a Gaussian smearing of 0.25 eV. Each energy is a single point on 30 k-points, at a smearing of 0.15 eV, with a search for lower electronic states, extrapolated to no smearing. In those the program solves a few k-points and interpolates to the rest, which isn't its default, and the search's trials take a coarser mesh. The other cells' meshes are about as dense. The other methods are such single points on r²SCAN's lowest structures, scaled to their own volume of Mo: PBEsol (390 eV, lengths × 0.9932) and RPBE (390 eV, lengths × 1.008). Neighbours are an element's atoms up to 1.25 times as far as its nearest. A segregation energy is a form's energy less that of the guest's lowest form in the perfect crystal, so a negative one means that the interface binds it. Whether the guest would dissolve or precipitate isn't tested.", "known_errors": "In our tests on 6 cases at interfaces, twice the area moved the lowest segregation energy by 0.04 eV on average (8% of the mean size, and at most 0.11 eV), and the change in the work of separation by 0.07 eV on average (8% of the mean size, and at most 0.18 eV). Harder searches on other potentials found a form over 0.05 eV lower, in the bulk or at the interface, in none of 20 random cases, and on the faces in 4 of 20. None of those tests had a compound wire or SiO2. ", "lab_check": "Too few measurements could be compared to pass or fail our segregation energies at interfaces. Against the only one, a loosely measured enthalpy at Al's interface with Al₂O₃, r²SCAN bound the guest too weakly, by 57% of the measured size.", "clean_interface": {"method": "r²SCAN", "surface_cells_of_wire_and_partner": [6, 5], "angle_between_their_shortest_lattice_vectors_deg": 19.5, "wire_strain_percent": 0, "partner_principal_strains_percent": [2.3, 0.2], "wire_thickness_A": 13.0, "partner_thickness_A": 10.2, "wire_atoms_in_a_full_layer": 12, "wire_atoms_added_at_the_interface": -2, "wires_outer_layers": [{"atoms": 10, "spacing_from_the_partners_first_layer_A": 1.9}], "pairs_across_the_interface": {"Mo-C": {"shortest_A": 2.52, "within_2.76_A": {"pairs_per_nm2": 11.9, "mean_A": 2.53}}, "Mo-Si": {"shortest_A": 2.52, "within_3.18_A": {"pairs_per_nm2": 35.6, "mean_A": 2.62}}}, "work_of_separation_J_m2": 4.15, "parted_face": "The faces keep the interface's own arrangement or number of atoms, so they aren't both perfect.", "work_of_adhesion_against_a_perfect_face_J_m2": 3.71, "work_of_parting_one_layer_within_the_wire_J_m2": 5.89, "found_by": "learned potentials' searches over translations and the number of the wire's atoms, with the lowest forms relaxed in r²SCAN. The orientation and termination were chosen, and the interface was kept sharp."}, "in_the_perfect_crystal": [{"form": "in place of Mo", "r²SCAN": {"site_without_the_guest": {"neighbours": "14 Mo at a mean 2.91 Å", "Voronoi_volume_A3": 15.6}, "guest_to_neighbours_A": {"Mo": [2.73, 2.73, 2.73, 2.73, 2.73, 2.73, 2.73, 2.73, 3.15, 3.15, 3.15, 3.15, 3.15, 3.15]}, "guest_Voronoi_volume_A3": 15.7, "largest_move_of_the_host_A": 0.0, "guest_Bader_charge_e": -0.18, "guest_Hirshfeld_moment_muB": 0.0}, "PBEsol": {"guest_Hirshfeld_moment_muB": 0.0}, "RPBE": {"guest_Hirshfeld_moment_muB": 0.0}}], "at_the_interface": [{"form": "in place of Mo, 3.1 Å from the plane", "such_places_per_nm2": 2.37, "r²SCAN": {"site_without_the_guest": {"neighbours": "13 Mo at a mean 2.90 Å", "Voronoi_volume_A3": 16.0}, "guest_to_neighbours_A": {"Mo": [2.61, 2.7, 2.71, 2.73, 2.75, 2.8, 2.83, 2.9, 2.98, 3.01, 3.16, 3.21, 3.21]}, "guest_Voronoi_volume_A3": 16.0, "largest_move_of_the_host_A": 0.01, "guest_Bader_charge_e": -0.15, "guest_Hirshfeld_moment_muB": 0.0, "segregation_energy_eV": 0.0}, "PBEsol": {"guest_Hirshfeld_moment_muB": 0.0}, "RPBE": {"guest_Hirshfeld_moment_muB": 0.0}}, {"form": "in place of Mo, 3.2 Å from the plane", "such_places_per_nm2": 2.37, "r²SCAN": {"site_without_the_guest": {"neighbours": "13 Mo at a mean 2.89 Å", "Voronoi_volume_A3": 15.9}, "guest_to_neighbours_A": {"Mo": [2.63, 2.67, 2.68, 2.75, 2.75, 2.76, 2.78, 2.86, 3.08, 3.12, 3.15, 3.18, 3.2]}, "guest_Voronoi_volume_A3": 15.9, "largest_move_of_the_host_A": 0.02, "guest_Bader_charge_e": -0.18, "guest_Hirshfeld_moment_muB": 0.0, "segregation_energy_eV": 0.02}}, {"form": "in place of Mo, 3.2 Å from the plane", "such_places_per_nm2": 2.37, "r²SCAN": {"site_without_the_guest": {"neighbours": "9 Mo at a mean 2.78 Å", "Voronoi_volume_A3": 16.0}, "guest_to_neighbours_A": {"Mo": [2.53, 2.71, 2.72, 2.74, 2.75, 2.78, 2.8, 2.99, 3.01, 3.1, 3.16]}, "guest_Voronoi_volume_A3": 16.0, "largest_move_of_the_host_A": 0.02, "guest_Bader_charge_e": -0.12, "guest_Hirshfeld_moment_muB": 0.0, "segregation_energy_eV": 0.03}}, {"form": "in place of Mo, 3.2 Å from the plane (the tightest site)", "such_places_per_nm2": 2.37, "r²SCAN": {"site_without_the_guest": {"neighbours": "13 Mo at a mean 2.90 Å", "Voronoi_volume_A3": 15.9}, "guest_to_neighbours_A": {"Mo": [2.63, 2.66, 2.69, 2.7, 2.76, 2.77, 2.78, 2.96, 2.98, 3.13, 3.18, 3.2, 3.22]}, "guest_Voronoi_volume_A3": 16.0, "largest_move_of_the_host_A": 0.02, "guest_Bader_charge_e": -0.16, "guest_Hirshfeld_moment_muB": 0.0, "segregation_energy_eV": 0.04}}, {"form": "in place of Mo, 3.2 Å from the plane", "such_places_per_nm2": 2.37, "r²SCAN": {"site_without_the_guest": {"neighbours": "7 Mo at a mean 2.70 Å", "Voronoi_volume_A3": 16.1}, "guest_to_neighbours_A": {"Mo": [2.5, 2.66, 2.72, 2.72, 2.74, 2.76, 2.84, 3.1]}, "guest_Voronoi_volume_A3": 16.2, "largest_move_of_the_host_A": 0.03, "guest_Bader_charge_e": -0.13, "guest_Hirshfeld_moment_muB": 0.0, "segregation_energy_eV": 0.08}}, {"form": "in place of Mo, 3.2 Å from the plane", "such_places_per_nm2": 2.37, "r²SCAN": {"site_without_the_guest": {"neighbours": "7 Mo at a mean 2.69 Å", "Voronoi_volume_A3": 16.3}, "guest_to_neighbours_A": {"Mo": [2.49, 2.66, 2.7, 2.72, 2.74, 2.75, 2.78, 3.08]}, "guest_Voronoi_volume_A3": 16.4, "largest_move_of_the_host_A": 0.04, "guest_Bader_charge_e": -0.14, "guest_Hirshfeld_moment_muB": 0.0, "segregation_energy_eV": 0.11}}, {"form": "in place of Mo, 0.9 Å from the plane (the roomiest site)", "such_places_per_nm2": 2.37, "r²SCAN": {"site_without_the_guest": {"neighbours": "1 C at a mean 2.52 Å, 3 Si at a mean 2.62 Å and 8 Mo at a mean 3.00 Å", "Voronoi_volume_A3": 16.7}, "guest_to_neighbours_A": {"C": [2.52], "Si": [2.59, 2.63, 2.64], "Mo": [2.62, 2.63, 2.95, 3.04, 3.08, 3.18, 3.23, 3.24, 3.28]}, "guest_Voronoi_volume_A3": 16.7, "largest_move_of_the_host_A": 0.01, "guest_Bader_charge_e": 0.13, "guest_Hirshfeld_moment_muB": 0.0, "segregation_energy_eV": 0.34}}], "lowest_form": {"segregation_energy_eV": {"r²SCAN": 0.0, "PBEsol": 0.0, "RPBE": 0.0}, "agreement": "In r²SCAN, PBEsol and RPBE the value is within 0.05 eV of zero."}, "cohesion": {"method": "The cell is parted between its two materials by 13 Å of vacuum, with a dipole correction, and relaxed. The change in the work of separation is the guest's energy on the faces less that in its lowest form at the interface (Rice and Wang's measure), so a positive one strengthens it and a negative one embrittles it. This is ideal brittle parting, with no plasticity, and it matters only as far as the guest gathers there. r²SCAN relaxed 5 of the potential's forms on the faces. Some places that would also draw an added Mo atom out of the perfect crystal aren't counted for an added guest. The two materials stay joined at the cell's second interface.", "lab_check": "This sort missed its lab check, of the sign of a guest's effect on adhesion. With the guest in the lowest form that counted on either face, r²SCAN (in some cases r²SCAN+rVV10) had the right sign in 12 of 13 cases where it lowers a measured adhesion, and in 6 of 11 where it raises one (3 of 11 before we found values on oxides' faces unsound, and stopped counting them). With the guest kept on the wire's face those were 9 of 13 and 9 of 11. Most of the measurements are loose, and a bare face can be far more reactive than a real one.", "doubts": ["Some of these results are doubtful; see the notes after them."], "with_the_guest_on_the_face_of_the_wire": {"form": "in place of Mo, 2.1 Å beneath the outermost plane of the face of Mo", "r²SCAN": {"site_without_the_guest": {"neighbours": "14 Mo at a mean 2.89 Å", "Voronoi_volume_A3": 15.2}, "guest_to_neighbours_A": {"Mo": [2.58, 2.58, 2.74, 2.74, 2.74, 2.74, 2.74, 2.75, 3.11, 3.11, 3.16, 3.16, 3.16, 3.17]}, "guest_Voronoi_volume_A3": 15.2, "largest_move_of_the_host_A": 0.01, "guest_Bader_charge_e": -0.06, "guest_Hirshfeld_moment_muB": 0.0, "change_in_work_function_eV": 0.01, "segregation_energy_eV": -0.01}, "PBEsol": {"guest_Hirshfeld_moment_muB": 0.0}, "RPBE": {"guest_Hirshfeld_moment_muB": 0.0}, "change_in_work_of_separation_eV_per_guest": {"r²SCAN": -0.01, "PBEsol": -0.01, "RPBE": -0.01}, "at_this_coverage": {"r²SCAN": {"J_m2": 0.0, "percent_of_the_clean_work": 0.0}}, "agreement": "In r²SCAN, PBEsol and RPBE the value is within 0.05 eV of zero."}, "with_the_guest_on_the_face_of_the_other_material": {"form": "added, 1.7 Å beyond the outermost plane of the face of SiC", "r²SCAN": {"guest_to_neighbours_A": {"C": [2.45], "Si": [2.48, 2.48, 2.48]}, "largest_move_of_the_host_A": 0.11, "guest_Bader_charge_e": 0.16, "guest_Hirshfeld_moment_muB": 2.55, "change_in_work_function_eV": -0.44, "segregation_energy_eV": 2.31}, "PBEsol": {"guest_Hirshfeld_moment_muB": 2.12}, "RPBE": {"guest_Hirshfeld_moment_muB": 2.42}, "change_in_work_of_separation_eV_per_guest": {"r²SCAN": 2.3, "PBEsol": 2.45, "RPBE": 2.1}, "at_this_coverage": {"r²SCAN": {"J_m2": 0.44, "percent_of_the_clean_work": 10.5}}, "agreement": "The methods agree on the sign. In r²SCAN, PBEsol and RPBE it raises the work of this parting, which isn't the easiest. They span 0.35 eV, or 14% of the largest."}, "notes_on_the_results": {"doubts": ["In r²SCAN, PBEsol and RPBE, on the faces, the cell without the guest is magnetic, and the guest can change its moments."]}}, "structure": {"about": "The lowest form at the interface, relaxed in r²SCAN, in Å, from the guest outwards. The interface is normal to z.", "cell": [[-2.729, 7.718, 0.0], [-10.914, 0.0, 0.0], [0.109, -0.55, 23.147]], "atoms": "W 0.00 0.00 0.00; Mo 0.67 1.23 2.20; Mo -0.79 2.58 -0.02; Mo 2.71 0.07 -0.05; Mo -0.83 -1.26 -2.28; Mo -2.75 0.07 -0.05; Mo 0.97 1.32 -2.28; Mo 1.06 -2.63 -0.04; Mo 0.43 -1.83 2.20; Mo -1.95 -0.47 2.20; Mo -1.68 -2.50 -0.02; Mo -1.74 1.32 -2.28; Mo 1.89 -1.25 -2.28; Mo 1.88 2.60 -0.01; Si -0.34 -0.34 4.13; Mo 3.50 -0.48 2.21; Mo -2.19 2.80 2.21; Mo -3.57 2.60 -0.01; Mo -3.57 -1.25 -2.28; Mo 0.07 0.03 -4.50; Mo 0.10 3.88 -2.28; Mo 3.78 -2.49 -0.02; Mo 3.71 1.32 -2.28; Mo -2.31 -3.50 2.18; Mo 3.27 2.80 2.20; Si 2.39 1.19 4.09; C 0.57 1.20 4.72; Si -0.37 2.74 4.10; Si 2.37 -1.89 4.09; Mo -4.40 -2.64 -0.03; C 0.56 -1.89 4.74; Mo 3.15 -3.50 2.18; Mo -4.49 1.32 -2.27; Mo -2.65 0.02 -4.48; C -2.16 -0.35 4.73; Mo -2.65 3.88 -2.27; Si -3.07 1.19 4.09; Mo -0.83 2.60 -4.49; Mo 1.00 -2.55 -4.49; Mo 2.80 0.02 -4.48; Mo 2.81 3.88 -2.27; Mo 4.63 -1.26 -2.27; Si -0.38 -3.42 4.09; Mo -4.80 1.23 2.20; Mo -1.74 -2.53 -4.48; Mo -5.45 0.01 0.00; Si -3.09 -1.89 4.09; Mo 1.90 2.60 -4.51; C 3.30 -0.35 4.73; C -2.17 2.74 4.72; C -2.18 -3.44 4.72; Mo -3.55 2.60 -4.51; Mo 3.72 -2.53 -4.48; C 3.29 2.74 4.72; Mo 5.89 -1.84 2.21; Si 5.12 -0.34 4.13; C 3.28 -3.44 4.72; Si 0.58 1.20 6.61; Mo -6.25 2.58 -0.01; Mo -4.46 -2.55 -4.49; Mo -0.81 -1.25 -6.70; C -4.89 1.20 4.72; Mo 1.01 1.31 -6.70; Si 0.58 -1.89 6.62; Si -2.15 -0.35 6.62; Mo -5.36 3.88 -2.28; Mo -5.39 0.03 -4.49; Mo -1.71 1.33 -6.74; Mo 1.88 -1.27 -6.71; Si 5.08 -3.43 4.09; C 1.49 -0.34 7.21; Si 3.30 -0.35 6.62; C -1.24 1.20 7.22; Si -2.16 2.74 6.61; C -1.23 -1.89 7.22; Si -5.82 2.73 4.10; Mo -3.57 -1.27 -6.71; Si -2.16 -3.43 6.61; Mo 0.06 3.88 -6.75; Mo 3.74 1.33 -6.74; C 1.49 2.74 7.22; Si 3.30 2.74 6.61; C 6.02 -1.89 4.74; C 1.49 -3.44 7.21; Si 3.30 -3.44 6.61; Mo -4.45 1.31 -6.70; Mo -6.29 2.60 -4.49; Mo -2.66 3.90 -6.71; C -3.96 -0.34 7.21; Mo 4.64 -1.25 -6.70; Mo 2.80 3.90 -6.71; Si -4.88 1.20 6.61; C 4.22 1.20 7.22; C 4.22 -1.89 7.22; C -3.97 2.74 7.22; C -3.97 -3.44 7.21; Mo 0.19 0.05 -8.95; Si 6.04 -1.90 6.62; Si 1.50 -0.34 9.11; Mo -2.58 0.04 -8.89; Si -1.24 1.20 9.13; Mo -0.84 2.59 -8.88; Mo 2.87 0.04 -8.89; Mo 0.89 -2.53 -8.99; Si -1.23 -1.90 9.12; Mo -1.81 -2.54 -8.88; Mo -5.39 3.88 -6.75; Mo 1.92 2.60 -8.93; Si 1.49 2.74 9.13; C -0.30 -0.34 9.72; Si 1.50 -3.44 9.12; Mo 3.65 -2.54 -8.88; Si -3.95 -0.34 9.11; Mo -3.53 2.60 -8.93; C 2.40 1.21 9.75; C -0.32 2.73 9.74; Si 4.22 1.20 9.13; C 2.41 -1.89 9.69; Si 4.23 -1.90 9.12; C -3.06 1.21 9.75; Si -3.96 2.74 9.13; C -0.30 -3.44 9.74; C -3.05 -1.89 9.69; Mo -5.27 0.05 -8.95; Si -3.96 -3.44 9.12; C 0.48 1.75 -10.78; C 0.52 -1.32 -10.91; C 5.16 -0.34 9.72; Mo -6.30 2.59 -8.88; C -2.23 0.18 -11.02; Mo 6.35 -2.53 -8.99; C 3.23 0.18 -11.02; C -2.21 3.30 -10.80; C 5.16 -3.44 9.74; Si -0.45 0.19 -11.54; C -2.23 -2.86 -11.00; C -5.78 2.73 9.74; C 3.24 3.30 -10.80; C 3.23 -2.86 -11.00; Si 2.32 1.73 -11.48; Si -0.43 -2.86 -11.49; Si 2.32 -1.34 -11.56; Si -0.41 3.30 -11.49; C -4.98 1.75 -10.78; Si -3.14 1.73 -11.48; C -4.94 -1.32 -10.91; Si -3.14 -1.34 -11.56; Si 5.01 0.19 -11.54; Si 5.03 -2.86 -11.49; Si -5.87 3.30 -11.49"}, "run_times": ["relaxations with the learned potential PET-MAD, which propose the guest's sites, 3 runs (128 to 150 atoms): 82 to 237 s each on 16 vCPUs (AMD EPYC, Intel Xeon).", "r²SCAN relaxation, 13 runs (128 to 150 atoms): 166 to 510 s each on 8 vCPUs (AMD EPYC, Intel Xeon).", "r²SCAN single point, with a search for lower electronic states, in the DFT code, 9 runs (128 to 150 atoms): 340 to 789 s each on 16 vCPUs (AMD EPYC, Intel Xeon).", "r²SCAN single point, with a search for lower electronic states, in the DFT code, 9 runs (128 to 151 atoms): 34 to 99 s each on one H200.", "PBEsol stresses of the perfect crystal, for its lattice, in the DFT code (1 atoms): 5 s on 16 vCPUs (AMD EPYC).", "PBEsol single point, with a search for lower electronic states, in the DFT code, 2 runs (128 to 150 atoms): 195 to 288 s each on 16 vCPUs (AMD EPYC).", "PBEsol single point, with a search for lower electronic states, in the DFT code, 6 runs (128 to 151 atoms): 18 to 75 s each on one H200.", "RPBE stresses of the perfect crystal, for its lattice, in the DFT code (1 atoms): 4 s on 16 vCPUs (AMD EPYC).", "RPBE single point, with a search for lower electronic states, in the DFT code, 2 runs (128 to 150 atoms): 161 to 280 s each on 16 vCPUs (AMD EPYC).", "RPBE single point, with a search for lower electronic states, in the DFT code, 6 runs (128 to 151 atoms): 19 to 63 s each on one H200.", "r²SCAN relaxation, 5 runs (150 to 151 atoms): 17 to 28 s each on one H200.", "r²SCAN relaxation, 6 runs (150 to 151 atoms): 310 to 923 s each on 16 vCPUs (AMD EPYC, Intel Xeon)."]}